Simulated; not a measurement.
{"formula": "ZnGaAlTe3Se", "space_group": "P1", "property": "Seebeck coefficient against doping and temperature", "of": {"carriers": "electrons"}, "method": {"name": "Boltzmann equation at a constant relaxation time, on r²SCAN's bands with spin–orbit coupling and without rVV10", "program": "The DFT code and BoltzTraP2 26.3.1", "known_error": "In our only tests with gaps over 1 eV in r²SCAN, on three oxides and TiCoSb, whose gaps reach 2.2 eV, it fell short of all 14 measured coefficients, typically by a third."}, "notes": ["BoltzTraP2 interpolated the bands from 470 k-points that symmetry leaves distinct, and misses further points near the edges by about 1 meV.", "Each mass is that of one parabolic band with as many electrons and the same conductivity or Seebeck coefficient.", "The values without an axis are for grains of all orientations side by side. In so low a symmetry the axes are the conductivity's principal ones, which are found anew at each doping and temperature.", "While one sign of carrier conducts, the coefficient depends on how the relaxation time changes with energy, and not on its length. The second set of values has scattering in proportion to the density of states, which in doped crystals missed measurements by more, nearly always falling short, and sometimes had the wrong sign.", "Doping only moves the Fermi level in the static crystal's bands, which is crude at 10²¹ per cm³. Phonon drag and polarons are left out, and whether the crystal can be so doped or so heated isn't calculated.", "The remaining notes are on the crystal's structure and ground state.", "The gap in r²SCAN+rVV10 is typically 20 to 30% too narrow, by our tests.", "With spin–orbit coupling a gap in r²SCAN+rVV10 is usually too narrow, so it needn't be nearer the real one than the gap without."], "values": {"net_doping_per_cm3": [1e+18, 1e+19, 1e+20, 1e+21], "seebeck_coefficient_microvolt_per_K": {"300 K": [-387, -199, -77, -37], "600 K": [-499, -306, -149, -73], "900 K": [-582, -387, -213, -104]}, "seebeck_coefficient_with_scattering_by_density_of_states_microvolt_per_K": {"300 K": [-331, -147, -25, 7], "600 K": [-420, -227, -66, 6], "900 K": [-481, -285, -109, -5]}, "seebeck_coefficient_by_axis_microvolt_per_K": {"best conducting": {"300 K": [-385, -198, -76, -44], "600 K": [-497, -304, -149, -85], "900 K": [-582, -388, -218, -117]}, "second": {"300 K": [-388, -200, -77, -33], "600 K": [-500, -307, -151, -63], "900 K": [-584, -388, -212, -93]}, "third": {"300 K": [-389, -201, -79, -32], "600 K": [-500, -307, -148, -64], "900 K": [-579, -383, -207, -94]}}, "conductivity_over_relaxation_time_1e18_per_ohm_m_s": {"300 K": [0.062, 0.61, 5.3, 38], "600 K": [0.056, 0.55, 5.0, 36], "900 K": [0.049, 0.49, 4.6, 33]}, "conductivity_over_relaxation_time_by_axis_1e18_per_ohm_m_s": {"best conducting": {"300 K": [0.074, 0.72, 6.1, 47], "600 K": [0.065, 0.64, 5.8, 45], "900 K": [0.057, 0.57, 5.3, 43]}, "second": {"300 K": [0.066, 0.65, 5.7, 41], "600 K": [0.06, 0.59, 5.4, 37], "900 K": [0.054, 0.53, 5.0, 34]}, "third": {"300 K": [0.045, 0.45, 4.0, 26], "600 K": [0.041, 0.41, 3.8, 24], "900 K": [0.037, 0.36, 3.4, 22]}}, "undoped_seebeck_coefficient_microvolt_per_K": {"900 K": -128}, "undoped_seebeck_coefficient_with_scattering_by_density_of_states_microvolt_per_K": {"900 K": -430}, "undoped_seebeck_coefficient_by_axis_microvolt_per_K": {"best conducting": {"900 K": -48}, "second": {"900 K": -74}, "third": {"900 K": -389}}, "undoped_conductivity_over_relaxation_time_1e18_per_ohm_m_s": {"900 K": 0.00042}, "undoped_conductivity_over_relaxation_time_by_axis_1e18_per_ohm_m_s": {"best conducting": {"900 K": 0.00053}, "second": {"900 K": 0.00048}, "third": {"900 K": 0.00026}}, "undoped_carriers_of_each_sign_per_cm3": {"900 K": 5000000000000000.0}, "fermi_level_above_the_conduction_band_bottom_eV": {"300 K": [-0.05, 0.02, 0.15, 0.43], "600 K": [-0.16, -0.04, 0.13, 0.41], "900 K": [-0.31, -0.13, 0.08, 0.38]}, "conductivity_mass_in_electron_masses": {"300 K": [0.46, 0.47, 0.54, 0.75], "600 K": [0.51, 0.51, 0.56, 0.79], "900 K": [0.57, 0.58, 0.62, 0.85]}, "seebeck_mass_in_electron_masses": {"300 K": [0.44, 0.44, 0.58, 1.2], "600 K": [0.52, 0.53, 0.65, 1.2], "900 K": [0.66, 0.67, 0.77, 1.3]}, "highest_power_factor_over_relaxation_time_1e10_W_per_m_K2_s": {"300 K": 5.3, "600 K": 19, "900 K": 36}, "doping_at_that_power_factor_per_cm3": {"300 K": 1e+21, "600 K": 1e+21, "900 K": 1e+21}, "seebeck_coefficient_at_that_power_factor_microvolt_per_K": {"300 K": -37, "600 K": -73, "900 K": -104}, "with_a_coefficient_of_at_least_100_microvolt_per_K": {"highest_power_factor_over_relaxation_time_1e10_W_per_m_K2_s": {"300 K": 2.8, "600 K": 15}, "doping_at_that_power_factor_per_cm3": {"300 K": 5e+19, "600 K": 3e+20}, "seebeck_coefficient_at_that_power_factor_microvolt_per_K": {"300 K": -100, "600 K": -101}}, "gap_of_these_bands_eV": 1.5}, "structure": {"cell": {"a": 5.88, "b": 5.888, "c": 7.097, "alpha": 114.34, "beta": 113.47, "gamma": 90.9}, "sites": [["Zn", "1a", 0, 0, 0], ["Ga", "1a", 0.7545, 0.2795, 0.5137], ["Al", "1a", 0.5208, 0.5218, 0.9972], ["Te", "1a", 0.1401, 0.1224, 0.7361], ["Te", "1a", 0.3795, 0.8783, 0.2717], ["Te", "1a", 0.9107, 0.4169, 0.2707], ["Se", "1a", 0.6247, 0.6392, 0.7482]], "relaxed_in": "r²SCAN+rVV10", "starting_structure": "a calculated one from the Open Quantum Materials Database"}, "ground_state": {"method": "r²SCAN+rVV10", "program": "dft", "energy_above_hull_meV_per_atom": 27, "magnetic_order": "none"}, "notes_on_the_results": {"notes": ["The bands have a gap of 1.50 eV, against a gap of 1.71 eV without spin–orbit coupling.", "Within 0.3 eV of their bottom, the conduction bands have minima at the zone-boundary point k = (0, 0, 0.5) (one valley), at the zone-boundary point k = (0.5, −0.5, 0) (one valley, 0.14 eV higher) and at the zone-boundary point k = (0.5, 0.5, −0.5) (one valley, in one spin–orbit branch, 0.28 eV higher). Here k is in the reciprocal axes of the conventional cell. Valleys with a barrier of under 15 meV between them count as one. Where the coupling parts the spins, a valley that is named for a point may lie beside it.", "The undoped values hang on the gap, and the coefficient above all on the assumption that electrons and holes have the same relaxation time. At 900 K they hold only for a perfect crystal, since a real one's defects can outnumber so few carriers. At 300 and 600 K the gap is too wide for the sums to give them.", "The highest power factor is sought among the dopings of 10¹⁷ to 10²¹ per cm³ that give the coefficient the carriers' own sign, and leave the Fermi level within 0.5 eV of the gap. At 300, 600 and 900 K it is still rising at one of those limits. At 300 and 600 K its coefficient is under 100 μV/K in size, so the carriers' own conduction of heat would leave a poor thermoelectric."]}, "run_times": {"this_property": ["r²SCAN single point (7 atoms, 4×4×4 k-mesh): 15 s on 4 vCPUs (AMD EPYC).", "r²SCAN single point (7 atoms, 240 k-points): 15 s on 16 vCPUs (AMD EPYC).", "r²SCAN single point with band energies (7 atoms, 4×4×4 k-mesh, bands at 196 k-points): 14 s on 16 vCPUs (AMD EPYC).", "r²SCAN single point with band energies (7 atoms, 4×4×4 k-mesh, bands at 36 k-points): 26 s on 4 vCPUs (AMD EPYC).", "r²SCAN+SOC single point with band energies, 3 runs (7 atoms, 4×4×4 k-mesh): from 19 s (bands at 109 k-points) to 43 s (bands at 279 k-points) on 16 vCPUs (AMD EPYC), summing to 88 s.", "BoltzTraP2, band interpolation and Boltzmann transport (7 atoms, 14 bands, 470 irreducible k-points): 13 s on 4 vCPUs (Intel Xeon).", "BoltzTraP2, band interpolation and search for valleys (7 atoms, 14 bands, 470 irreducible k-points): 7 s on 4 vCPUs (Intel Xeon).", "Together these used 35 vCPU-minutes."]}}